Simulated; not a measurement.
{"material": "amorphous Er₂Si₂O₇ on 4H-SiC", "family": "amorphous insulators on GaN and silicon carbide", "design": {"channel": "4H-SiC", "host": "Er", "guest": "Si", "share": 0.5, "nitrogen": 0}, "what": "one periodic stack of amorphous Er₂Si₂O₇ and 4H-SiC(0001), with two interfaces", "formula": "Er18C120H24O75Si138", "method": "Quenched from the melt with the learned potential PET-MAD, and partly relaxed in r²SCAN (our DFT code) with the channel's inner planes held. The barriers use this stack's line-up, HSE06 edges for the channel, and dielectric-dependent PBE0 edges for the vibrating glass. The channel is two mirrored halves, whose backs are capped with hydrogen and face each other across a gap.", "check_against_measurements": {"summary": "Barriers for holes were compared with 18 photoemission values from three groups, mostly of simple oxides on GaN. A change of insulator within one group's values was 0.63 eV off, against 1.03 eV for predicting no change, but among the metal oxides alone it was hardly better than predicting no change. Barriers for electrons failed the same check (1.6 eV off, no better than no change), and oxynitrides, the interface's own dipole and the other properties are unchecked.", "properties": {"barrier for holes": {"bar": "missed, with an error in a change of 0.63 eV, where 0.5 was allowed and predicting no change gives 1.03", "least_change_taken_as_resolved": "0.65 eV"}}, "failed": {"barrier for electrons": "an error in a change of 1.63 eV, against a bar of 0.50 and 1.60 for predicting no change"}}, "known_limit": "Against 12 measured cases on GaN and SiC, ten of this method's conduction edges were within about 0.8 eV, as often high as low. MgO's was about 3 eV too low, and that of an oxide of Al and Ti 1.5 eV too high. So a change in the barrier for electrons between insulators was no better than predicting none. Where our DFT code holds a lanthanide's 4f shell in the core, it uses pslibrary's PAW files with an added f projector. That projector was set by agreement with VASP, so a repeat in VASP isn't wholly independent.", "caveats": ["The learned potential treated Er as Y. DFT has Er with its 4f shell in the core, so the edges leave out any 4f levels.", "By our own rule, a cell is partly crystallised if its cations' strongest Bragg peak is over half a perfect crystal's. Glassy ones have 0.15 to 0.4 of it, and some lie between.", "The hybrid's gaps of these glasses can miss those of real films by about 2 eV either way. Silica's is 9.9 eV against a measured 8.9 (Afanas'ev and Stesmans, 2000), and MgO's barriers on GaN are 2.3 eV for holes and 0.1 for electrons, against a measured 1.2 and 2.8 (Supardan and colleagues, 2019)."], "against_photoemission": "This very pair wasn't compared. In the check's SiO₂ on 4H-SiC, the insulator's conduction edge over the channel's valence edge is 0.13 eV above one group's measured value, and the barrier for holes is 0.88 eV above one group's measured value. This design may miss by another amount.", "quench_ps": 13.8, "partly_crystallised": false, "strongest_bragg_peak_of_the_cations": 0.266, "barriers_ev": {"electrons": 1.522, "holes": 2.642}, "r2scan_gap_at_one_k_point_ev": 2.881, "largest_force_left_ev_angstrom": 0.09, "structure_from_learned_potential": {"lattice_angstrom": [[9.228, 5.328, 0.0], [-9.228, 5.328, 0.0], [0.0, 0.0, 44.727]], "sites_fractional": [["Si", 0.9992, 0.5003, 0.6113], ["Si", 0.165, 0.8337, 0.611], ["Si", 0.9977, 1.0, 0.6132], ["Si", 0.1655, 0.334, 0.6153], ["Si", 0.327, 0.6637, 0.6144], ["Si", 0.3299, 0.1653, 0.6116], ["Si", 0.5, 0.5027, 0.6131], ["Si", 0.6621, 0.8249, 0.615], ["Si", 0.497, 1.0, 0.6128], ["Si", 0.6668, 0.3348, 0.6114], ["Si", 0.8335, 0.6695, 0.6087], ["Si", 0.8311, 0.1662, 0.6146], ["C", 0.1644, 0.6669, 0.5984], ["C", 0.3322, 0.0004, 0.5976], ["C", 0.1651, 0.1677, 0.5993], ["C", 0.3318, 0.4998, 0.5995], ["C", 0.4979, 0.832, 0.6007], ["C", 0.4979, 0.3333, 0.5996], ["C", 0.6649, 0.6656, 0.5976], ["C", 0.8281, 0.9969, 0.6003], ["C", 0.6643, 0.1661, 0.5993], ["C", 0.8326, 0.5, 0.5969], ["C", 0.0005, 0.8356, 0.5975], ["C", 0.9991, 0.3327, 0.5996], ["Si", 0.1665, 0.6665, 0.5562], ["Si", 0.3332, 0.0001, 0.5558], ["Si", 0.1663, 0.1672, 0.5568], ["Si", 0.3328, 0.4999, 0.5571], ["Si", 0.4999, 0.833, 0.5573], ["Si", 0.4993, 0.3334, 0.5565], ["Si", 0.6658, 0.6668, 0.5559], ["Si", 0.8318, 0.9992, 0.5574], ["Si", 0.6663, 0.1662, 0.5567], ["Si", 0.8333, 0.4997, 0.5554], ["Si", 0.0004, 0.8342, 0.5557], ["Si", 0.0002, 0.3329, 0.557], ["C", 0.1667, 0.5, 0.5425], ["C", 0.3333, 0.8333, 0.5425], ["C", 0.1667, 1.0, 0.5425], ["C", 0.3333, 0.3333, 0.5425], ["C", 0.5, 0.6667, 0.5425], ["C", 0.5, 0.1667, 0.5425], ["C", 0.6667, 0.5, 0.5425], ["C", 0.8333, 0.8333, 0.5425], ["C", 0.6667, 1.0, 0.5425], ["C", 0.8333, 0.3333, 0.5425], ["C", 0.0, 0.6667, 0.5425], ["C", 0.0, 0.1667, 0.5425], ["Si", 0.1667, 0.5, 0.5001], ["Si", 0.3333, 0.8333, 0.5001], ["Si", 0.1667, 1.0, 0.5001], ["Si", 0.3333, 0.3333, 0.5001], ["Si", 0.5, 0.6667, 0.5001], ["Si", 0.5, 0.1667, 0.5001], ["Si", 0.6667, 0.5, 0.5001], ["Si", 0.8333, 0.8333, 0.5001], ["Si", 0.6667, 1.0, 0.5001], ["Si", 0.8333, 0.3333, 0.5001], ["Si", 0.0, 0.6667, 0.5001], ["Si", 0.0, 0.1667, 0.5001], ["C", 0.1667, 0.6667, 0.486], ["C", 0.3333, 0.0, 0.486], ["C", 0.1667, 0.1667, 0.486], ["C", 0.3333, 0.5, 0.486], ["C", 0.5, 0.8333, 0.486], ["C", 0.5, 0.3333, 0.486], ["C", 0.6667, 0.6667, 0.486], ["C", 0.8333, 0.0, 0.486], ["C", 0.6667, 0.1667, 0.486], ["C", 0.8333, 0.5, 0.486], ["C", 0.0, 0.8333, 0.486], ["C", 0.0, 0.3333, 0.486], ["Si", 0.1667, 0.6667, 0.4438], ["Si", 0.3333, 0.0, 0.4438], ["Si", 0.1667, 0.1667, 0.4438], ["Si", 0.3333, 0.5, 0.4438], ["Si", 0.5, 0.8333, 0.4438], ["Si", 0.5, 0.3333, 0.4438], ["Si", 0.6667, 0.6667, 0.4438], ["Si", 0.8333, 0.0, 0.4438], ["Si", 0.6667, 0.1667, 0.4438], ["Si", 0.8333, 0.5, 0.4438], ["Si", 0.0, 0.8333, 0.4438], ["Si", 0.0, 0.3333, 0.4438], ["C", 1.0, 0.5, 0.4299], ["C", 0.1667, 0.8333, 0.4299], ["C", 0.0, 0.0, 0.4299], ["C", 0.1667, 0.3333, 0.4299], ["C", 0.3333, 0.6667, 0.4299], ["C", 0.3333, 0.1667, 0.4299], ["C", 0.5, 0.5, 0.4299], ["C", 0.6667, 0.8333, 0.4299], ["C", 0.5, 1.0, 0.4299], ["C", 0.6667, 0.3333, 0.4299], ["C", 0.8333, 0.6667, 0.4299], ["C", 0.8333, 0.1667, 0.4299], ["Si", 1.0, 0.5, 0.3875], ["Si", 0.1667, 0.8333, 0.3875], ["Si", 0.0, 0.0, 0.3875], ["Si", 0.1667, 0.3333, 0.3875], ["Si", 0.3333, 0.6667, 0.3875], ["Si", 0.3333, 0.1667, 0.3875], ["Si", 0.5, 0.5, 0.3875], ["Si", 0.6667, 0.8333, 0.3875], ["Si", 0.5, 1.0, 0.3875], ["Si", 0.6667, 0.3333, 0.3875], ["Si", 0.8333, 0.6667, 0.3875], ["Si", 0.8333, 0.1667, 0.3875], ["C", 0.1667, 0.6667, 0.3734], ["C", 0.3333, 0.0, 0.3734], ["C", 0.1667, 0.1667, 0.3734], ["C", 0.3333, 0.5, 0.3734], ["C", 0.5, 0.8333, 0.3734], ["C", 0.5, 0.3333, 0.3734], ["C", 0.6667, 0.6667, 0.3734], ["C", 0.8333, 0.0, 0.3734], ["C", 0.6667, 0.1667, 0.3734], ["C", 0.8333, 0.5, 0.3734], ["C", 0.0, 0.8333, 0.3734], ["C", 0.0, 0.3333, 0.3734], ["H", 0.1667, 0.6667, 0.3495], ["H", 0.3333, 0.0, 0.3495], ["H", 0.1667, 0.1667, 0.3495], ["H", 0.3333, 0.5, 0.3495], ["H", 0.5, 0.8333, 0.3495], ["H", 0.5, 0.3333, 0.3495], ["H", 0.6667, 0.6667, 0.3495], ["H", 0.8333, 0.0, 0.3495], ["H", 0.6667, 0.1667, 0.3495], ["H", 0.8333, 0.5, 0.3495], ["H", 0.0, 0.8333, 0.3495], ["H", 0.0, 0.3333, 0.3495], ["Si", 1.0, 0.5042, 0.9998], ["Si", 0.1686, 0.8364, 0.9997], ["Si", 0.9972, 0.0044, 0.0004], ["Si", 0.1614, 0.3351, 0.0012], ["Si", 0.3351, 0.671, 0.9973], ["Si", 0.3288, 0.1672, 0.9996], ["Si", 0.4976, 0.5029, 0.001], ["Si", 0.666, 0.8376, 0.9996], ["Si", 0.5038, 0.0062, 0.9978], ["Si", 0.6655, 0.3403, 0.9997], ["Si", 0.8304, 0.6708, 0.0013], ["Si", 0.8378, 0.1729, 0.0015], ["C", 0.1677, 0.6696, 0.0132], ["C", 0.3348, 0.0034, 0.0132], ["C", 0.1644, 0.1683, 0.0144], ["C", 0.3311, 0.5022, 0.0131], ["C", 0.4998, 0.8375, 0.013], ["C", 0.4968, 0.3341, 0.0138], ["C", 0.6643, 0.6701, 0.0148], ["C", 0.8322, 0.0029, 0.0147], ["C", 0.6691, 0.1739, 0.013], ["C", 0.8328, 0.5045, 0.014], ["C", 0.9997, 0.8373, 0.0129], ["C", 0.9996, 0.3395, 0.0155], ["Si", 0.1674, 0.6672, 0.0558], ["Si", 0.3339, 0.0004, 0.0558], ["Si", 0.1663, 0.1667, 0.0565], ["Si", 0.333, 0.5008, 0.0559], ["Si", 0.4997, 0.834, 0.0555], ["Si", 0.4993, 0.333, 0.0563], ["Si", 0.666, 0.6674, 0.0566], ["Si", 0.833, 0.0002, 0.0566], ["Si", 0.6669, 0.168, 0.0559], ["Si", 0.8332, 0.5004, 0.0564], ["Si", 1.0, 0.8341, 0.0561], ["Si", 0.9999, 0.3347, 0.0569], ["C", 0.1667, 0.5, 0.0702], ["C", 0.3333, 0.8333, 0.0702], ["C", 0.1667, 1.0, 0.0702], ["C", 0.3333, 0.3333, 0.0702], ["C", 0.5, 0.6667, 0.0702], ["C", 0.5, 0.1667, 0.0702], ["C", 0.6667, 0.5, 0.0702], ["C", 0.8333, 0.8333, 0.0702], ["C", 0.6667, 1.0, 0.0702], ["C", 0.8333, 0.3333, 0.0702], ["C", 0.0, 0.6667, 0.0702], ["C", 0.0, 0.1667, 0.0702], ["Si", 0.1667, 0.5, 0.1126], ["Si", 0.3333, 0.8333, 0.1126], ["Si", 0.1667, 1.0, 0.1126], ["Si", 0.3333, 0.3333, 0.1126], ["Si", 0.5, 0.6667, 0.1126], ["Si", 0.5, 0.1667, 0.1126], ["Si", 0.6667, 0.5, 0.1126], ["Si", 0.8333, 0.8333, 0.1126], ["Si", 0.6667, 1.0, 0.1126], ["Si", 0.8333, 0.3333, 0.1126], ["Si", 0.0, 0.6667, 0.1126], ["Si", 0.0, 0.1667, 0.1126], ["C", 0.1667, 0.6667, 0.1267], ["C", 0.3333, 0.0, 0.1267], ["C", 0.1667, 0.1667, 0.1267], ["C", 0.3333, 0.5, 0.1267], ["C", 0.5, 0.8333, 0.1267], ["C", 0.5, 0.3333, 0.1267], ["C", 0.6667, 0.6667, 0.1267], ["C", 0.8333, 0.0, 0.1267], ["C", 0.6667, 0.1667, 0.1267], ["C", 0.8333, 0.5, 0.1267], ["C", 0.0, 0.8333, 0.1267], ["C", 0.0, 0.3333, 0.1267], ["Si", 0.1667, 0.6667, 0.1689], ["Si", 0.3333, 0.0, 0.1689], ["Si", 0.1667, 0.1667, 0.1689], ["Si", 0.3333, 0.5, 0.1689], ["Si", 0.5, 0.8333, 0.1689], ["Si", 0.5, 0.3333, 0.1689], ["Si", 0.6667, 0.6667, 0.1689], ["Si", 0.8333, 0.0, 0.1689], ["Si", 0.6667, 0.1667, 0.1689], ["Si", 0.8333, 0.5, 0.1689], ["Si", 0.0, 0.8333, 0.1689], ["Si", 0.0, 0.3333, 0.1689], ["C", 1.0, 0.5, 0.1828], ["C", 0.1667, 0.8333, 0.1828], ["C", 0.0, 0.0, 0.1828], ["C", 0.1667, 0.3333, 0.1828], ["C", 0.3333, 0.6667, 0.1828], ["C", 0.3333, 0.1667, 0.1828], ["C", 0.5, 0.5, 0.1828], ["C", 0.6667, 0.8333, 0.1828], ["C", 0.5, 1.0, 0.1828], ["C", 0.6667, 0.3333, 0.1828], ["C", 0.8333, 0.6667, 0.1828], ["C", 0.8333, 0.1667, 0.1828], ["Si", 1.0, 0.5, 0.2252], ["Si", 0.1667, 0.8333, 0.2252], ["Si", 0.0, 0.0, 0.2252], ["Si", 0.1667, 0.3333, 0.2252], ["Si", 0.3333, 0.6667, 0.2252], ["Si", 0.3333, 0.1667, 0.2252], ["Si", 0.5, 0.5, 0.2252], ["Si", 0.6667, 0.8333, 0.2252], ["Si", 0.5, 1.0, 0.2252], ["Si", 0.6667, 0.3333, 0.2252], ["Si", 0.8333, 0.6667, 0.2252], ["Si", 0.8333, 0.1667, 0.2252], ["C", 0.1667, 0.6667, 0.2393], ["C", 0.3333, 0.0, 0.2393], ["C", 0.1667, 0.1667, 0.2393], ["C", 0.3333, 0.5, 0.2393], ["C", 0.5, 0.8333, 0.2393], ["C", 0.5, 0.3333, 0.2393], ["C", 0.6667, 0.6667, 0.2393], ["C", 0.8333, 0.0, 0.2393], ["C", 0.6667, 0.1667, 0.2393], ["C", 0.8333, 0.5, 0.2393], ["C", 0.0, 0.8333, 0.2393], ["C", 0.0, 0.3333, 0.2393], ["H", 0.1667, 0.6667, 0.2632], ["H", 0.3333, 0.0, 0.2632], ["H", 0.1667, 0.1667, 0.2632], ["H", 0.3333, 0.5, 0.2632], ["H", 0.5, 0.8333, 0.2632], ["H", 0.5, 0.3333, 0.2632], ["H", 0.6667, 0.6667, 0.2632], ["H", 0.8333, 0.0, 0.2632], ["H", 0.6667, 0.1667, 0.2632], ["H", 0.8333, 0.5, 0.2632], ["H", 0.0, 0.8333, 0.2632], ["H", 0.0, 0.3333, 0.2632], ["O", 0.6809, 0.2917, 0.718], ["Er", 0.6886, 0.1158, 0.9288], ["O", 0.4786, 0.3292, 0.852], ["O", 0.6654, 0.6611, 0.7004], ["Si", 0.5482, 0.1064, 0.8032], ["Si", 0.2081, 0.6931, 0.8411], ["O", 0.1485, 0.352, 0.7325], ["O", 0.1685, 0.8407, 0.9636], ["Si", 0.0051, 0.3436, 0.7472], ["O", 0.6131, 0.8667, 0.903], ["O", 0.8359, 0.7467, 0.8448], ["O", 0.8398, 0.5439, 0.6929], ["Si", 0.1572, 0.9539, 0.7211], ["O", 0.1665, 0.33, 0.6515], ["Er", 0.4731, 0.1229, 0.7396], ["O", 0.8967, 0.1027, 0.9168], ["O", 0.6166, 0.8247, 0.7479], ["Er", 0.7715, 0.0063, 0.7834], ["Er", 0.5741, 0.9539, 0.86], ["O", 0.0222, 0.7916, 0.7186], ["O", 0.3021, 0.9912, 0.698], ["O", 0.8353, 0.5009, 0.8554], ["O", 0.2284, 0.9669, 0.7537], ["Er", 0.8852, 0.8477, 0.6843], ["O", 0.1546, 0.1206, 0.8504], ["O", 0.6513, 0.7845, 0.6511], ["Si", 0.7058, 0.7405, 0.8239], ["O", 0.0238, 0.6777, 0.9187], ["O", 0.0257, 0.4397, 0.7764], ["O", 0.4322, 0.5366, 0.7676], ["O", 0.6737, 0.5545, 0.9155], ["Si", 0.5344, 0.6359, 0.6766], ["O", 0.8172, 0.5445, 0.7503], ["Er", 0.6553, 0.3728, 0.8865], ["O", 0.551, 0.5925, 0.8308], ["O", 0.9588, 0.4229, 0.7195], ["Si", 0.1172, 0.2026, 0.8246], ["O", 0.0985, 0.0568, 0.7084], ["O", 0.2433, 0.6876, 0.7392], ["O", 0.5104, 0.5107, 0.6496], ["Si", 0.6625, 0.5164, 0.9503], ["O", 0.1817, 0.8532, 0.6481], ["Er", 0.7885, 0.8486, 0.9254], ["O", 0.1322, 0.3146, 0.9654], ["Si", 0.0101, 0.1706, 0.9463], ["O", 0.5165, 0.2158, 0.7845], ["Si", 0.2664, 0.1499, 0.9285], ["O", 0.1134, 0.5204, 0.8477], ["Er", 0.0693, 0.7, 0.7648], ["O", 0.5239, 0.0263, 0.9622], ["O", 0.862, 0.1769, 0.965], ["O", 0.3282, 0.1456, 0.6498], ["Si", 0.9281, 0.6621, 0.8406], ["O", 0.2365, 0.7228, 0.8048], ["O", 0.9944, 0.503, 0.9635], ["Er", 0.6438, 0.6185, 0.7496], ["O", 0.8228, 0.172, 0.6503], ["O", 0.157, 0.2124, 0.921], ["Si", 0.8151, 0.4503, 0.7226], ["O", 0.8419, 0.6623, 0.6458], ["O", 0.7188, 0.1676, 0.8139], ["O", 0.5159, 0.5066, 0.9641], ["O", 0.9808, 0.5093, 0.6485], ["O", 0.991, 0.0184, 0.9627], ["Er", 0.918, 0.3922, 0.8206], ["Er", 0.1168, 0.3402, 0.8826], ["O", 0.3468, 0.4718, 0.8738], ["O", 0.3416, 0.6697, 0.9614], ["O", 0.5755, 0.0135, 0.7149], ["O", 0.7514, 0.763, 0.7888], ["O", 0.2839, 0.3553, 0.8189], ["O", 0.3062, 0.6539, 0.6499], ["O", 0.5328, 0.9763, 0.7803], ["Er", 0.2354, 0.5835, 0.6952], ["O", 0.8427, 0.3786, 0.9144], ["Er", 0.3244, 0.083, 0.8663], ["O", 0.4729, 0.0059, 0.6499], ["Er", 0.2671, 0.2684, 0.6872], ["O", 0.0016, 0.2436, 0.8392], ["O", 0.8083, 0.6614, 0.9641], ["Er", 0.7898, 0.1738, 0.6964], ["O", 0.9972, 0.9898, 0.6487], ["Si", 0.1697, 0.8317, 0.9276], ["O", 0.3117, 0.8492, 0.912], ["O", 0.4047, 0.2193, 0.907], ["Er", 0.2835, 0.3058, 0.7656], ["Er", 0.3935, 0.7211, 0.7734], ["O", 0.6918, 0.3645, 0.6481], ["O", 0.3588, 0.7618, 0.8595], ["Si", 0.3232, 0.994, 0.662], ["Si", 0.4187, 0.4393, 0.8449], ["O", 0.1647, 0.9777, 0.9157], ["O", 0.1309, 0.5031, 0.9132], ["O", 0.1004, 0.7622, 0.8517], ["O", 0.3881, 0.2692, 0.7289], ["O", 0.0636, 0.1422, 0.7913], ["O", 0.6919, 0.8849, 0.8293], ["O", 0.8671, 0.181, 0.7485], ["O", 0.6779, 0.8427, 0.9633], ["O", 0.3132, 0.1626, 0.9631], ["Si", 0.835, 0.514, 0.6582], ["Si", 0.9931, 0.5123, 0.9272], ["O", 0.7751, 0.9613, 0.7018], ["O", 0.6646, 0.3703, 0.9625], ["O", 0.4454, 0.0363, 0.8323], ["O", 0.3837, 0.5038, 0.6946], ["Si", 0.6095, 0.8826, 0.7142], ["Er", 0.3734, 0.6877, 0.9142], ["O", 0.605, 0.1426, 0.8857], ["O", 0.487, 0.7567, 0.6936], ["O", 0.9389, 0.619, 0.8064]]}, "structure_after_r2scan": {"lattice_angstrom": [[9.228, 5.328, 0.0], [-9.228, 5.328, 0.0], [0.0, 0.0, 44.727]], "sites_fractional": [["Si", 0.0009, 0.4984, 0.6112], ["Si", 0.1658, 0.832, 0.611], ["Si", 0.9986, 0.9983, 0.6135], ["Si", 0.1681, 0.3326, 0.6159], ["Si", 0.3287, 0.6619, 0.6144], ["Si", 0.3312, 0.1641, 0.6117], ["Si", 0.5017, 0.5006, 0.6124], ["Si", 0.6639, 0.8228, 0.615], ["Si", 0.4987, 0.9985, 0.6127], ["Si", 0.6677, 0.3333, 0.6115], ["Si", 0.8348, 0.667, 0.6094], ["Si", 0.8317, 0.1647, 0.6151], ["C", 0.166, 0.6657, 0.5985], ["C", 0.3333, 0.9991, 0.5978], ["C", 0.1661, 0.1662, 0.5996], ["C", 0.3331, 0.4983, 0.5995], ["C", 0.4993, 0.8307, 0.6008], ["C", 0.4988, 0.3312, 0.5994], ["C", 0.6673, 0.6641, 0.5975], ["C", 0.8294, 0.996, 0.6006], ["C", 0.6656, 0.165, 0.5994], ["C", 0.8339, 0.4987, 0.597], ["C", 0.0009, 0.8337, 0.5979], ["C", 0.0007, 0.3308, 0.6001], ["Si", 0.1667, 0.6663, 0.5563], ["Si", 0.3333, 0.9999, 0.5559], ["Si", 0.1664, 0.1671, 0.557], ["Si", 0.3328, 0.4995, 0.5571], ["Si", 0.5002, 0.8327, 0.5574], ["Si", 0.4994, 0.3329, 0.5565], ["Si", 0.6665, 0.6667, 0.556], ["Si", 0.832, 0.999, 0.5575], ["Si", 0.6665, 0.166, 0.5568], ["Si", 0.8334, 0.4996, 0.5555], ["Si", 0.0003, 0.8337, 0.556], ["Si", 0.0005, 0.3325, 0.5572], ["C", 0.1667, 0.5, 0.5425], ["C", 0.3333, 0.8333, 0.5425], ["C", 0.1667, 1.0, 0.5425], ["C", 0.3333, 0.3333, 0.5425], ["C", 0.5, 0.6667, 0.5425], ["C", 0.5, 0.1667, 0.5425], ["C", 0.6667, 0.5, 0.5425], ["C", 0.8333, 0.8333, 0.5425], ["C", 0.6667, 1.0, 0.5425], ["C", 0.8333, 0.3333, 0.5425], ["C", 0.0, 0.6667, 0.5425], ["C", 0.0, 0.1667, 0.5425], ["Si", 0.1667, 0.5, 0.5001], ["Si", 0.3333, 0.8333, 0.5001], ["Si", 0.1667, 1.0, 0.5001], ["Si", 0.3333, 0.3333, 0.5001], ["Si", 0.5, 0.6667, 0.5001], ["Si", 0.5, 0.1667, 0.5001], ["Si", 0.6667, 0.5, 0.5001], ["Si", 0.8333, 0.8333, 0.5001], ["Si", 0.6667, 1.0, 0.5001], ["Si", 0.8333, 0.3333, 0.5001], ["Si", 0.0, 0.6667, 0.5001], ["Si", 0.0, 0.1667, 0.5001], ["C", 0.1667, 0.6667, 0.486], ["C", 0.3333, 0.0, 0.486], ["C", 0.1667, 0.1667, 0.486], ["C", 0.3333, 0.5, 0.486], ["C", 0.5, 0.8333, 0.486], ["C", 0.5, 0.3333, 0.486], ["C", 0.6667, 0.6667, 0.486], ["C", 0.8333, 0.0, 0.486], ["C", 0.6667, 0.1667, 0.486], ["C", 0.8333, 0.5, 0.486], ["C", 0.0, 0.8333, 0.486], ["C", 0.0, 0.3333, 0.486], ["Si", 0.1667, 0.6667, 0.4438], ["Si", 0.3333, 0.0, 0.4438], ["Si", 0.1667, 0.1667, 0.4438], ["Si", 0.3333, 0.5, 0.4438], ["Si", 0.5, 0.8333, 0.4438], ["Si", 0.5, 0.3333, 0.4438], ["Si", 0.6667, 0.6667, 0.4438], ["Si", 0.8333, 0.0, 0.4438], ["Si", 0.6667, 0.1667, 0.4438], ["Si", 0.8333, 0.5, 0.4438], ["Si", 0.0, 0.8333, 0.4438], ["Si", 0.0, 0.3333, 0.4438], ["C", 1.0, 0.5, 0.4299], ["C", 0.1667, 0.8333, 0.4299], ["C", 0.0, 0.0, 0.4299], ["C", 0.1667, 0.3333, 0.4299], ["C", 0.3333, 0.6667, 0.4299], ["C", 0.3333, 0.1667, 0.4299], ["C", 0.5, 0.5, 0.4299], ["C", 0.6667, 0.8333, 0.4299], ["C", 0.5, 1.0, 0.4299], ["C", 0.6667, 0.3333, 0.4299], ["C", 0.8333, 0.6667, 0.4299], ["C", 0.8333, 0.1667, 0.4299], ["Si", 1.0, 0.5, 0.3875], ["Si", 0.1667, 0.8333, 0.3875], ["Si", 0.0, 0.0, 0.3875], ["Si", 0.1667, 0.3333, 0.3875], ["Si", 0.3333, 0.6667, 0.3875], ["Si", 0.3333, 0.1667, 0.3875], ["Si", 0.5, 0.5, 0.3875], ["Si", 0.6667, 0.8333, 0.3875], ["Si", 0.5, 1.0, 0.3875], ["Si", 0.6667, 0.3333, 0.3875], ["Si", 0.8333, 0.6667, 0.3875], ["Si", 0.8333, 0.1667, 0.3875], ["C", 0.1667, 0.6667, 0.3734], ["C", 0.3333, 0.0, 0.3734], ["C", 0.1667, 0.1667, 0.3734], ["C", 0.3333, 0.5, 0.3734], ["C", 0.5, 0.8333, 0.3734], ["C", 0.5, 0.3333, 0.3734], ["C", 0.6667, 0.6667, 0.3734], ["C", 0.8333, 0.0, 0.3734], ["C", 0.6667, 0.1667, 0.3734], ["C", 0.8333, 0.5, 0.3734], ["C", 0.0, 0.8333, 0.3734], ["C", 0.0, 0.3333, 0.3734], ["H", 0.1667, 0.6667, 0.3495], ["H", 0.3333, 0.0, 0.3495], ["H", 0.1667, 0.1667, 0.3495], ["H", 0.3333, 0.5, 0.3495], ["H", 0.5, 0.8333, 0.3495], ["H", 0.5, 0.3333, 0.3495], ["H", 0.6667, 0.6667, 0.3495], ["H", 0.8333, 0.0, 0.3495], ["H", 0.6667, 0.1667, 0.3495], ["H", 0.8333, 0.5, 0.3495], ["H", 0.0, 0.8333, 0.3495], ["H", 0.0, 0.3333, 0.3495], ["Si", 0.0019, 0.5018, 0.9998], ["Si", 0.1685, 0.8327, 0.9997], ["Si", 0.998, 0.0025, 0.0014], ["Si", 0.1621, 0.3326, 0.0011], ["Si", 0.3358, 0.6698, 0.9983], ["Si", 0.3277, 0.1637, 0.9991], ["Si", 0.4999, 0.5003, 0.9998], ["Si", 0.6668, 0.8361, 0.0002], ["Si", 0.5038, 0.002, 0.9977], ["Si", 0.6665, 0.3365, 0.9999], ["Si", 0.8302, 0.6676, 0.0005], ["Si", 0.8384, 0.1709, 0.0016], ["C", 0.1678, 0.6674, 0.0137], ["C", 0.3347, 0.0008, 0.0127], ["C", 0.1656, 0.1669, 0.0146], ["C", 0.3329, 0.5001, 0.0126], ["C", 0.5006, 0.8355, 0.0136], ["C", 0.4968, 0.3312, 0.0133], ["C", 0.6651, 0.6676, 0.0144], ["C", 0.8329, 0.0015, 0.0152], ["C", 0.669, 0.1706, 0.0128], ["C", 0.8342, 0.5025, 0.0136], ["C", 0.9996, 0.8343, 0.0126], ["C", 0.0005, 0.3375, 0.0154], ["Si", 0.1672, 0.6667, 0.0559], ["Si", 0.334, 0.0, 0.0555], ["Si", 0.1666, 0.1666, 0.0565], ["Si", 0.3334, 0.5001, 0.0557], ["Si", 0.4998, 0.8338, 0.0557], ["Si", 0.4989, 0.3324, 0.0559], ["Si", 0.666, 0.6667, 0.0563], ["Si", 0.8329, 0.0001, 0.0567], ["Si", 0.6669, 0.1673, 0.0558], ["Si", 0.8336, 0.5003, 0.0561], ["Si", 0.9997, 0.8333, 0.056], ["Si", 0.0, 0.3344, 0.0568], ["C", 0.1667, 0.5, 0.0702], ["C", 0.3333, 0.8333, 0.0702], ["C", 0.1667, 1.0, 0.0702], ["C", 0.3333, 0.3333, 0.0702], ["C", 0.5, 0.6667, 0.0702], ["C", 0.5, 0.1667, 0.0702], ["C", 0.6667, 0.5, 0.0702], ["C", 0.8333, 0.8333, 0.0702], ["C", 0.6667, 1.0, 0.0702], ["C", 0.8333, 0.3333, 0.0702], ["C", 0.0, 0.6667, 0.0702], ["C", 0.0, 0.1667, 0.0702], ["Si", 0.1667, 0.5, 0.1126], ["Si", 0.3333, 0.8333, 0.1126], ["Si", 0.1667, 1.0, 0.1126], ["Si", 0.3333, 0.3333, 0.1126], ["Si", 0.5, 0.6667, 0.1126], ["Si", 0.5, 0.1667, 0.1126], ["Si", 0.6667, 0.5, 0.1126], ["Si", 0.8333, 0.8333, 0.1126], ["Si", 0.6667, 1.0, 0.1126], ["Si", 0.8333, 0.3333, 0.1126], ["Si", 0.0, 0.6667, 0.1126], ["Si", 0.0, 0.1667, 0.1126], ["C", 0.1667, 0.6667, 0.1267], ["C", 0.3333, 0.0, 0.1267], ["C", 0.1667, 0.1667, 0.1267], ["C", 0.3333, 0.5, 0.1267], ["C", 0.5, 0.8333, 0.1267], ["C", 0.5, 0.3333, 0.1267], ["C", 0.6667, 0.6667, 0.1267], ["C", 0.8333, 0.0, 0.1267], ["C", 0.6667, 0.1667, 0.1267], ["C", 0.8333, 0.5, 0.1267], ["C", 0.0, 0.8333, 0.1267], ["C", 0.0, 0.3333, 0.1267], ["Si", 0.1667, 0.6667, 0.1689], ["Si", 0.3333, 0.0, 0.1689], ["Si", 0.1667, 0.1667, 0.1689], ["Si", 0.3333, 0.5, 0.1689], ["Si", 0.5, 0.8333, 0.1689], ["Si", 0.5, 0.3333, 0.1689], ["Si", 0.6667, 0.6667, 0.1689], ["Si", 0.8333, 0.0, 0.1689], ["Si", 0.6667, 0.1667, 0.1689], ["Si", 0.8333, 0.5, 0.1689], ["Si", 0.0, 0.8333, 0.1689], ["Si", 0.0, 0.3333, 0.1689], ["C", 1.0, 0.5, 0.1828], ["C", 0.1667, 0.8333, 0.1828], ["C", 0.0, 0.0, 0.1828], ["C", 0.1667, 0.3333, 0.1828], ["C", 0.3333, 0.6667, 0.1828], ["C", 0.3333, 0.1667, 0.1828], ["C", 0.5, 0.5, 0.1828], ["C", 0.6667, 0.8333, 0.1828], ["C", 0.5, 1.0, 0.1828], ["C", 0.6667, 0.3333, 0.1828], ["C", 0.8333, 0.6667, 0.1828], ["C", 0.8333, 0.1667, 0.1828], ["Si", 1.0, 0.5, 0.2252], ["Si", 0.1667, 0.8333, 0.2252], ["Si", 0.0, 0.0, 0.2252], ["Si", 0.1667, 0.3333, 0.2252], ["Si", 0.3333, 0.6667, 0.2252], ["Si", 0.3333, 0.1667, 0.2252], ["Si", 0.5, 0.5, 0.2252], ["Si", 0.6667, 0.8333, 0.2252], ["Si", 0.5, 1.0, 0.2252], ["Si", 0.6667, 0.3333, 0.2252], ["Si", 0.8333, 0.6667, 0.2252], ["Si", 0.8333, 0.1667, 0.2252], ["C", 0.1667, 0.6667, 0.2393], ["C", 0.3333, 0.0, 0.2393], ["C", 0.1667, 0.1667, 0.2393], ["C", 0.3333, 0.5, 0.2393], ["C", 0.5, 0.8333, 0.2393], ["C", 0.5, 0.3333, 0.2393], ["C", 0.6667, 0.6667, 0.2393], ["C", 0.8333, 0.0, 0.2393], ["C", 0.6667, 0.1667, 0.2393], ["C", 0.8333, 0.5, 0.2393], ["C", 0.0, 0.8333, 0.2393], ["C", 0.0, 0.3333, 0.2393], ["H", 0.1667, 0.6667, 0.2632], ["H", 0.3333, 0.0, 0.2632], ["H", 0.1667, 0.1667, 0.2632], ["H", 0.3333, 0.5, 0.2632], ["H", 0.5, 0.8333, 0.2632], ["H", 0.5, 0.3333, 0.2632], ["H", 0.6667, 0.6667, 0.2632], ["H", 0.8333, 0.0, 0.2632], ["H", 0.6667, 0.1667, 0.2632], ["H", 0.8333, 0.5, 0.2632], ["H", 0.0, 0.8333, 0.2632], ["H", 0.0, 0.3333, 0.2632], ["O", 0.6784, 0.2772, 0.7182], ["Er", 0.6901, 0.0934, 0.9292], ["O", 0.5102, 0.2986, 0.8516], ["O", 0.6776, 0.6526, 0.699], ["Si", 0.5901, 0.0817, 0.8031], ["Si", 0.2415, 0.6764, 0.8413], ["O", 0.1461, 0.3296, 0.7236], ["O", 0.1676, 0.8266, 0.9635], ["Si", 0.0128, 0.3124, 0.7447], ["O", 0.6218, 0.8651, 0.9055], ["O", 0.8588, 0.7009, 0.8386], ["O", 0.8473, 0.5253, 0.6937], ["Si", 0.1623, 0.9425, 0.7204], ["O", 0.1735, 0.3293, 0.6523], ["Er", 0.4753, 0.1168, 0.7403], ["O", 0.8918, 0.0812, 0.9186], ["O", 0.6338, 0.8067, 0.7458], ["Er", 0.7978, 0.9779, 0.7832], ["Er", 0.6059, 0.9346, 0.8598], ["O", 0.0265, 0.7799, 0.7172], ["O", 0.3085, 0.9893, 0.6977], ["O", 0.8661, 0.4599, 0.851], ["O", 0.2329, 0.9418, 0.7526], ["Er", 0.8916, 0.844, 0.6837], ["O", 0.1879, 0.0672, 0.8463], ["O", 0.6554, 0.7799, 0.6509], ["Si", 0.7264, 0.7065, 0.8213], ["O", 0.0225, 0.6633, 0.9183], ["O", 0.0808, 0.3787, 0.7768], ["O", 0.4357, 0.5267, 0.7664], ["O", 0.6794, 0.5198, 0.9134], ["Si", 0.5445, 0.6276, 0.6759], ["O", 0.8158, 0.5343, 0.7505], ["Er", 0.6926, 0.3597, 0.8841], ["O", 0.5762, 0.5524, 0.8264], ["O", 0.9564, 0.4086, 0.7252], ["Si", 0.143, 0.1602, 0.8257], ["O", 0.0983, 0.0423, 0.709], ["O", 0.242, 0.6658, 0.7379], ["O", 0.5151, 0.5066, 0.6487], ["Si", 0.6652, 0.5028, 0.9487], ["O", 0.1833, 0.8518, 0.6482], ["Er", 0.8044, 0.8498, 0.9291], ["O", 0.1324, 0.309, 0.9653], ["Si", 0.0092, 0.1652, 0.9466], ["O", 0.5612, 0.1882, 0.7831], ["Si", 0.252, 0.1302, 0.9279], ["O", 0.1534, 0.5017, 0.8469], ["Er", 0.08, 0.6944, 0.7601], ["O", 0.524, 0.0136, 0.9618], ["O", 0.8627, 0.1746, 0.9649], ["O", 0.3296, 0.1439, 0.6502], ["Si", 0.955, 0.6213, 0.8358], ["O", 0.2807, 0.7092, 0.8061], ["O", 0.0029, 0.4982, 0.9634], ["Er", 0.6437, 0.6015, 0.7474], ["O", 0.8226, 0.1693, 0.651], ["O", 0.1546, 0.2073, 0.9206], ["Si", 0.8138, 0.4346, 0.724], ["O", 0.846, 0.6578, 0.647], ["O", 0.7626, 0.142, 0.8136], ["O", 0.5225, 0.5016, 0.9629], ["O", 0.9838, 0.5052, 0.6482], ["O", 0.9897, 0.0143, 0.9639], ["Er", 0.9672, 0.3586, 0.8193], ["Er", 0.1626, 0.3562, 0.8826], ["O", 0.3749, 0.44, 0.8695], ["O", 0.3429, 0.674, 0.9625], ["O", 0.5752, 0.9966, 0.7174], ["O", 0.7662, 0.7419, 0.7859], ["O", 0.3106, 0.3106, 0.8164], ["O", 0.3092, 0.649, 0.65], ["O", 0.569, 0.9426, 0.7832], ["Er", 0.2472, 0.5667, 0.6938], ["O", 0.8652, 0.3648, 0.9137], ["Er", 0.364, 0.0579, 0.8675], ["O", 0.4755, 0.0036, 0.6499], ["Er", 0.2616, 0.2572, 0.6884], ["O", 0.049, 0.2213, 0.8436], ["O", 0.8069, 0.6564, 0.9627], ["Er", 0.783, 0.1584, 0.6966], ["O", 0.9995, 0.9882, 0.6492], ["Si", 0.1557, 0.8235, 0.9277], ["O", 0.3026, 0.8615, 0.9101], ["O", 0.387, 0.1826, 0.9064], ["Er", 0.2707, 0.3071, 0.7657], ["Er", 0.4084, 0.7128, 0.7704], ["O", 0.6924, 0.362, 0.6482], ["O", 0.3829, 0.7543, 0.8633], ["Si", 0.3259, 0.9922, 0.6616], ["Si", 0.4461, 0.4019, 0.8418], ["O", 0.1258, 0.9563, 0.9193], ["O", 0.1563, 0.5139, 0.9131], ["O", 0.1193, 0.7271, 0.8495], ["O", 0.3787, 0.2521, 0.7326], ["O", 0.0657, 0.1062, 0.7931], ["O", 0.7167, 0.8489, 0.8313], ["O", 0.8749, 0.1512, 0.7459], ["O", 0.6807, 0.844, 0.9639], ["O", 0.3051, 0.1527, 0.9626], ["Si", 0.8384, 0.5076, 0.6587], ["Si", 0.0087, 0.5048, 0.9271], ["O", 0.7766, 0.9532, 0.6991], ["O", 0.6697, 0.362, 0.9627], ["O", 0.4896, 0.0193, 0.8326], ["O", 0.3974, 0.4917, 0.695], ["Si", 0.6162, 0.8706, 0.7139], ["Er", 0.3843, 0.7182, 0.9174], ["O", 0.6148, 0.1241, 0.8859], ["O", 0.4916, 0.7424, 0.6939], ["O", 0.9795, 0.5782, 0.8021]]}, "definitions": "The barrier for holes is the channel's valence edge less the insulator's, and that for electrons is the insulator's conduction edge less the channel's. By our own rule, the glass's valence edge passes over one filled level for every 20 anions, which in oxides usually puts it 0.2 to 0.7 eV under the highest, and with nitrogen can put it further. Its conduction edge passes over up to as many empty levels that are spread over fewer than ten atoms.", "run_times": ["r²SCAN and HSE06 on the channel's crystal in our DFT code (8 atoms): 8 s on 16 vCPUs (Intel Xeon).", "melt, quench and vibrations of the glass with PET-MAD, 6 runs (110 atoms): 1,765 to 1,879 s each on 4 vCPUs (AMD EPYC).", "r²SCAN relaxation of the glass in our DFT code, 6 runs (110 atoms): 159 to 420 s each on 16 vCPUs (AMD EPYC, Intel Xeon).", "levels of the glass in our DFT code, once with HSE06 and twice with dielectric-dependent PBE0, 6 runs (110 atoms): 327 to 532 s each on 16 vCPUs (AMD EPYC, Intel Xeon).", "melt and quench of the insulator on the channel with PET-MAD, 10 runs (279 atoms): 1,216 to 1,776 s each on 16 vCPUs (AMD EPYC).", "r²SCAN relaxation of the stack in our DFT code, 10 runs (375 atoms): 235 to 571 s each on 16 vCPUs (AMD EPYC, Intel Xeon)."]}